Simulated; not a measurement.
{"material": "amorphous B₇₃H₂₇ at 2.136 g/cm³", "nominal_atomic_percent": {"B": 73.0, "H": 27.0}, "how_its_cells_were_made": "Learned potentials (NEPs) cooled 6 melts of about 122 atoms (starting temperature 2100 to 2300 K) at 4.6 to 20 K/ps, at the stated density. Of several coolings of each, the amorphous one of lowest energy was annealed by the learned potential PET-MAD. The amorphous ones were 6 from NEP89. VASP, in r²SCAN+rVV10 without spin, then relaxed each glass's atoms at 0 K. Springs hindered gas molecules from forming while it was hot. The density is an input. So fast a quench leaves far more dangling bonds than a real film has, and the composition may really crystallise or unmix.", "caution": "Some of these results are doubtful; see the notes after them.", "cell": "Number 3 of 5. One cell's values scatter about the glass's.", "atoms_in_the_cell": {"B": 89, "H": 33}, "structure": {"method": "A learned potential's quench, last relaxed in r²SCAN+rVV10 by our DFT code.", "cubic_cell_side_angstrom": 9.181, "positions_angstrom": {"B": [[1.29, 4.71, 7.52], [6.4, 3.71, 2.36], [3.64, 8.93, 6.64], [2.65, 1.1, 5.95], [1.38, 7.21, 6.01], [1.77, 0.76, 2.3], [3.75, 1.49, 7.24], [0.47, 3.15, 1.16], [8.82, 4.23, 7.66], [7.25, 2.36, 9.03], [8.53, 0.51, 7.2], [1.61, 8.27, 2.06], [2.48, 4.42, 8.67], [7.53, 3.46, 3.5], [4.94, 8.68, 2.15], [7.61, 0.65, 2.54], [7.6, 5.05, 2.52], [5.24, 6.29, 7.9], [5.8, 5.12, 5.0], [7.26, 4.3, 4.95], [3.71, 2.49, 5.86], [7.96, 5.17, 8.81], [6.0, 4.65, 7.97], [8.56, 3.11, 4.79], [1.05, 3.28, 8.62], [6.49, 2.9, 7.53], [7.7, 0.48, 5.69], [9.1, 6.36, 0.23], [1.75, 7.5, 4.35], [2.84, 9.06, 4.81], [9.1, 1.01, 4.69], [0.95, 0.19, 0.92], [2.14, 3.51, 0.92], [5.59, 8.52, 4.56], [4.14, 7.9, 5.17], [5.22, 0.52, 7.27], [4.87, 0.61, 0.92], [8.02, 8.09, 2.48], [8.65, 1.91, 6.1], [0.53, 8.44, 7.05], [0.93, 1.64, 3.46], [5.91, 7.37, 9.05], [0.16, 7.73, 1.35], [6.33, 8.03, 7.5], [4.8, 4.15, 2.56], [7.84, 8.17, 6.72], [5.3, 8.47, 6.22], [4.18, 8.92, 3.81], [0.98, 5.95, 1.29], [7.18, 5.98, 4.25], [7.91, 0.77, 8.74], [0.35, 7.73, 3.3], [5.36, 0.97, 3.89], [9.13, 5.87, 7.74], [6.08, 0.83, 5.54], [8.5, 3.54, 0.05], [3.68, 1.49, 4.35], [7.9, 3.48, 6.47], [5.49, 7.08, 1.65], [6.22, 3.97, 6.32], [5.12, 5.24, 6.55], [8.26, 8.75, 4.06], [0.95, 1.05, 6.18], [5.25, 2.14, 6.61], [5.69, 3.6, 4.0], [8.45, 0.11, 1.09], [8.83, 4.81, 1.39], [5.82, 9.09, 8.82], [4.43, 5.77, 2.3], [0.28, 1.62, 1.86], [4.56, 8.15, 0.59], [6.16, 2.48, 1.27], [6.82, 0.86, 0.79], [4.42, 5.01, 3.95], [1.36, 9.09, 3.74], [6.8, 7.59, 4.03], [6.32, 5.64, 0.06], [0.34, 6.56, 4.75], [1.31, 4.46, 2.1], [6.01, 5.31, 1.68], [7.98, 7.31, 5.14], [5.16, 2.26, 4.87], [6.96, 6.66, 2.63], [8.95, 6.91, 6.48], [5.91, 1.0, 2.27], [5.89, 3.32, 9.01], [2.45, 5.17, 1.05], [1.61, 6.0, 8.77], [8.45, 1.96, 3.31]], "H": [[3.28, 1.81, 8.27], [3.35, 4.88, 4.44], [1.43, 8.49, 6.1], [4.3, 6.34, 3.43], [3.52, 4.17, 8.17], [0.68, 2.23, 6.62], [3.24, 2.14, 3.5], [1.28, 2.21, 8.2], [1.6, 2.5, 3.88], [2.91, 2.65, 1.12], [3.11, 8.25, 7.44], [4.05, 3.41, 2.07], [4.09, 6.42, 8.15], [2.5, 6.79, 3.79], [1.72, 4.6, 6.42], [4.91, 2.98, 0.48], [2.59, 7.65, 1.94], [3.89, 6.77, 5.26], [3.97, 1.32, 0.66], [3.4, 5.94, 1.5], [3.19, 3.53, 5.84], [1.55, 0.44, 9.12], [3.74, 8.62, 2.67], [2.83, 1.18, 2.11], [2.22, 6.98, 8.53], [2.25, 6.64, 6.54], [1.49, 4.39, 3.26], [1.05, 8.31, 8.08], [5.5, 6.45, 6.54], [0.57, 5.42, 4.61], [3.98, 4.95, 6.55], [0.42, 3.67, 4.79], [3.48, 7.92, 0.19]]}}, "density": {"method": "It's an input.", "g_per_cm3": 2.14}, "pressure": {"method": "The static pressure at that density, in r²SCAN+rVV10 by our DFT code.", "known_error": "It was within 1.5 GPa of VASP's in 19 films. It depends on the quench, and isn't a prediction of a deposited film's stress.", "caution": "Some of these results are doubtful; see the notes after them.", "gpa": 12.8, "notes_on_the_results": {"caution": ["At this density the quenched network is strongly compressed, so the values below aren't those of a film that is free of stress."]}}, "thermal_conductivity": {"method": "Calculated by the harmonic theory of Allen and Feldman, in r²SCAN+rVV10 without spin, by our plane-wave PAW DFT code. That relaxed the cell's atoms again at its volume, to 0.003 eV/Å, and found its force constants by perturbation theory, at 500 eV and the k-point (¼, ¼, ¼). They were interpolated to 4×4×4 wavevectors. The long-ranged forces of the Born charges are left out in this cell, and the levels there are smeared by 0.05 eV. A mode's diffusivity sums its couplings to the others by the heat flux, and we gave that sum's delta function a Gaussian's standard deviation of 2.1 meV, which is four spacings of the lower half of the modes. The modes have Bose–Einstein statistics, and the structure is frozen at every temperature. Anharmonicity, the long free paths of sound waves, any electrons' heat and a film's interfaces are left out.", "known_error": "It failed its check, and can read far too low. For 17 films of silicon nitride, silicon and carbon at room temperature, it gave a median 0.7 of the measured value, and 0.4 to 1.0 for eight in ten. It told them apart no better than one constant does. Hydrogenated silicon came out at a third of the measured value, and a bulk diamond-like carbon at under a tenth. Three carbon films read 0.8 to 1.5 at room temperature, and 0.4 to 0.9 at 100 K.", "cautions": ["Some of these results are doubtful; see the notes after them."], "at_300_k_w_per_m_k": 1.16, "along_x_y_and_z_at_300_k_w_per_m_k": [0.89, 1.2, 1.38], "by_temperature_w_per_m_k": {"100 K": 0.387, "150 K": 0.627, "200 K": 0.837, "250 K": 1.01, "300 K": 1.16, "400 K": 1.36, "500 K": 1.49, "600 K": 1.58}, "notes_on_the_results": {"cautions": ["In this cell, halving or doubling the Gaussian changes the value at 300 K by 12%.", "In this cell, halving or doubling the Gaussian changes the value at 100 K by 32%.", "Its response to a field was very uneven, or off by over 10% by the program's estimate, so it was run again without the field."]}}, "notes_on_the_results": {"caution": ["Some or all of this glass's cells have partly unmixed, into domains about as wide as a cell. So the values can depend on the cell's size, and needn't be a uniform glass's."], "remarks": ["At this density 1 of the 6 melts ended with a large hole, or with no network that runs through the cell in all three directions, and is left out."]}, "run_times": ["r²SCAN+rVV10 relaxation, perturbation theory with a field and Allen–Feldman sums in our DFT code (122 atoms): 337 s on 16 vCPUs (AMD EPYC).", "r²SCAN+rVV10 relaxation, perturbation theory and Allen–Feldman sums in our DFT code (122 atoms): 337 s on 16 vCPUs (AMD EPYC)."]}